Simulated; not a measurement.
{"step": "H in the N vacancy → the vacancy + H on a nearby anion, in a cell of charge +2", "site": "a vacancy of N", "place": "0.3 Å into the amorphous Si₃N₄ from interface 1, Si(001) under Si₃N₄", "stack": "Si₃N₄ on Si(001)", "series": ["the reactions of one N vacancy (at N211, a vacancy of N) in a stack of Si₃N₄ on Si(001), by the reagent", "the step H in the N vacancy → the vacancy + H on a nearby anion, in a cell of charge +2, at the N vacancy of amorphous Si₃N₄ in a stack of Si₃N₄ on Si(001), by its depth at interface 1, Si(001) under Si₃N₄"], "model": "The clean cell has 253 atoms and is 11.5 × 11.5 Å in the plane. It repeats 19 Å of Si and 10 Å of amorphous Si₃N₄, with no vacuum. In the plane the Si has r²SCAN's lattice constant (a = 5.444 Å). The film is one small network of about 2.9 g/cm³, which stands in for the glass. 12% of its atoms are H, which its band edges and permittivity leave out. The channel's atoms with one, two and three bonds to N number 1, 6 and 2 at interface 1, and 2, 5 and 3 at interface 2. The cell has one twofold N atom and one fourfold N atom. The cell is one of 48 networks that were annealed by switching bonds under a model of springs, with 18 H atoms on chosen sorts of site. The learned potential PET-MAD relaxed the lowest, and r²SCAN chose among eight for a low energy, a clean gap, a small field in the channel and a usual density. The cell was aged until 47 anneals and pushes with PET-MAD proposed nothing that r²SCAN put 0.01 eV lower. r²SCAN then relaxed its atoms and its period. A real interface has many local structures, and this is only one.", "method": "Plane-wave PAW DFT in our DFT code, with waves that fade out about a cutoff of 510 eV and end at 561, the one k-point (¼, ¼, ¼) and 0.01 eV of Gaussian smearing. A model of springs sketched routes for this step, with its possible partners and the sides from which they meet. A learned potential followed those, and proposed 4 routes. The meta-GGA r²SCAN took a single point at each one's top, and relaxed the ends of the lowest 3, with all atoms free in a fixed lattice. It ran a climbing-image nudged elastic band of five inner images on 2 of them, and the one with about the lowest top is given, with a preference for the named bonds and for low ends. The values in the screened hybrid HSE06 and the double range-separated hybrid HISS are single points on r²SCAN's structures. A charge's periodic images are removed by this study's own solution of Komsa and Pasquarello's model for layered dielectrics. A band edge is the bulk's in the same functional, lined up by the potential in its layer. Every functional's start, top and end were solved with a search for lower electronic states. This is one step at one site of one model, and another mechanism can be lower. The energies have no vibrations, tunnelling or temperature.", "known_errors": "Against 10 measured activation energies of H₂'s reaction with dangling bonds and of the H's loss, with zero-point terms, HSE06 was 0.35 eV off on average (16% of their size). That missed our marks, but beat predicting no change between like cases. The others' mean misses were: HISS 0.36 eV (17%), r²SCAN 0.39 eV (18%). At the Si and Ge of a channel, its barriers counted from H₂ in the gas were on average 0.33 eV too low (21%), and its energies to free an H atom 0.48 eV too high (18%). Some of the measured barriers count from H₂ dissolved in the oxide, which could move that first error by 0.1 eV (6%) either way. Those are all in Si, SiGe, SiC or SiO₂, and no other material's, passivant's or step's energy was checked. In 162 cases drawn at random, a wider search from another seed found a top over 0.1 eV lower in r²SCAN for 11, by up to 1.05 eV (65% of its barrier). In 124 cases, VASP's r²SCAN barrier on the same structures differed by 0.01 eV on average (0.9%).", "notes": ["The hybrids' values are single points on r²SCAN's path.", "In HSE06, HISS and r²SCAN the start has two holes in the stack's own bands, or on atoms further from the site. Its energy then may depend on this thin cell, so no barrier or reaction energy uses it.", "In HSE06, HISS and r²SCAN the top has a hole in the stack's own bands, or on atoms further from the site. Its energy then may depend on this thin cell, so no barrier or reaction energy uses it.", "In HSE06, HISS and r²SCAN the end has a hole in the stack's own bands, or on atoms further from the site. Its energy then may depend on this thin cell, so no barrier or reaction energy uses it."], "conventions": "The reaction energy is the end's less the start's. Each is this route's own local minimum, with the reactants or the products side by side, and their lowest form can lie well under it. Atoms keep their numbers in the clean stack, but for added ones and the site's own H, which follow those, and z runs across the layers. Each near atom is given in one periodic image, so a bond may cross the cell's edge. An IAO charge is an atom's charge in our DFT code's intrinsic atomic orbitals. This thin cell's gap is wider than the bulk's, so it can hold a carrier on atoms that it would leave in a thick layer.", "bonds_in_r²SCAN": {"broken": ["Si109–H254"], "formed": ["N245–H254"]}, "paths": {"r²SCAN": {"distance_along_it_angstrom": [0.0, 0.4, 0.93, 1.43, 1.75, 2.05, 2.37], "uncorrected_energy_eV": [0.0, 0.06, 0.41, 1.14, 0.74, 0.51, 0.46], "lengths_angstrom": {"Si109–H254": [1.47, 1.46, 1.47, 1.77, 2.13, 2.41, 2.58], "Si181–H254": [2.17, 2.16, 2.24, 2.27, 2.32, 2.46, 2.54], "N245–H254": [2.31, 2.15, 1.83, 1.32, 1.06, 1.03, 1.03]}}}, "hydrogen's_vibrations_in_r²SCAN": {"moving_atoms_with_all_others_held": ["H254"], "harmonic_modes_per_cm": {"start": [727, 795, 2198], "top": ["1472i", 1003, 1128], "end": [943, 974, 3118]}, "zero_point_energy_to_add_eV": {"barrier": {"H": -0.098, "D": -0.07}, "reverse_barrier": {"H": -0.18, "D": -0.127}, "reaction_energy": {"H": 0.082, "D": 0.058}}}, "electrons_in_HSE06": {"gap of Si, eV": 1.13, "start": {"iao_charges": {"H254": -0.12, "Si109": 0.58, "Si174": 0.67, "Si181": 1.43, "N245": -1.1}}, "top": {"iao_charges": {"H254": 0.15, "Si109": 0.43, "Si174": 0.67, "Si181": 1.45, "N245": -0.95}, "hirshfeld_spins": {"Si109": 0.3, "N245": 0.13, "H254": 0.08, "Si105": 0.07}}, "end": {"iao_charges": {"H254": 0.29, "Si109": 0.62, "Si174": 0.67, "Si181": 1.43, "N245": -0.9}}}, "ends_in_r²SCAN": {"start": [{"atom": "H254", "bonds_angstrom": {"Si109": 1.468}}, {"atom": "Si109", "bonds_angstrom": {"H254": 1.468, "N219": 1.802, "Si100": 2.375, "Si105": 2.407}, "bond_angles_degrees": [95.6, 102.7, 107.6, 110.8, 116.3, 119.8]}, {"atom": "Si174", "bonds_angstrom": {"N212": 1.793, "N226": 1.807}, "bond_angles_degrees": [109.1]}, {"atom": "Si181", "bonds_angstrom": {"N230": 1.701, "N218": 1.731, "N245": 1.801, "N239": 1.875}, "bond_angles_degrees": [97.2, 100.7, 103.0, 105.2, 112.8, 132.2]}, {"atom": "N245", "bonds_angstrom": {"Si163": 1.735, "Si183": 1.751, "Si181": 1.801}, "bond_angles_degrees": [106.6, 109.7, 112.2]}], "end": [{"atom": "H254", "bonds_angstrom": {"N245": 1.028}}, {"atom": "Si109", "bonds_angstrom": {"N219": 1.763, "Si100": 2.327, "Si105": 2.419}, "bond_angles_degrees": [113.5, 120.9, 122.4]}, {"atom": "Si174", "bonds_angstrom": {"N212": 1.786, "N226": 1.802}, "bond_angles_degrees": [108.1]}, {"atom": "Si181", "bonds_angstrom": {"N230": 1.679, "N218": 1.702, "N239": 1.815, "N245": 1.906}, "bond_angles_degrees": [93.9, 103.4, 103.9, 107.3, 118.3, 125.4]}, {"atom": "N245", "bonds_angstrom": {"H254": 1.028, "Si163": 1.849, "Si183": 1.864, "Si181": 1.906}, "bond_angles_degrees": [105.0, 106.8, 107.4, 110.1, 110.5, 116.4]}]}, "near_atoms_in_r²SCAN_angstrom": {"start": {"H254": [-1.15, -0.05, -0.08], "N245": [0.78, 0.62, 1.0], "Si109": [-1.0, -1.14, -1.04], "Si181": [-0.68, 0.34, 2.01], "Si105": [1.06, -0.6, -2.15], "Si183": [0.98, 2.36, 0.89], "Si163": [2.2, -0.09, 1.69], "N219": [-1.15, -2.69, -0.14], "N239": [-1.98, -1.01, 2.0], "N201": [-0.41, 2.98, 0.01], "N218": [-1.35, 1.91, 2.29], "N224": [2.02, -1.68, 2.19], "N222": [3.45, -0.01, 0.41], "N230": [0.13, 0.08, 3.48], "Si121": [-1.79, 2.97, 1.06], "Si100": [-2.87, -0.53, -2.38], "Si174": [-3.55, 0.57, 0.9], "N127": [2.45, 2.92, 0.18], "N231": [1.08, 2.79, 2.65], "H128": [3.23, 2.3, 0.38], "N143": [2.72, 0.74, 3.12], "Si166": [1.29, 1.39, 3.74], "Si177": [-0.47, -1.22, 4.42], "N226": [-3.73, 0.86, 2.67], "Si168": [-3.2, -0.67, 3.34]}, "top, those over 0.1 Å from the start": {"H254": [0.0, 0.0, 0.0], "N245": [0.67, 0.6, 0.97], "Si181": [-0.78, 0.36, 2.1], "Si105": [1.07, -0.67, -2.23], "Si100": [-2.81, -0.48, -2.29], "H128": [3.22, 2.46, 0.59]}, "end, those over 0.1 Å from the start": {"H254": [0.61, 0.3, -0.02], "Si109": [-1.03, -1.3, -1.21], "Si181": [-0.79, 0.35, 2.09], "Si183": [0.98, 2.46, 0.92], "Si100": [-2.9, -0.45, -2.31], "H128": [3.26, 2.54, 0.66]}}, "other_routes_in_r²SCAN": ["Its top lies 0.77 eV under the given one's, and in it N141–Si182 also forms."], "run_times": ["r²SCAN relaxation in our DFT code (253 atoms): 48 s on 16 vCPUs (AMD EPYC).", "r²SCAN single point with a search for lower states in our DFT code, 4 runs (253 atoms): 81 to 1,072 s each on 16 vCPUs (AMD EPYC, AMD EPYC 9755, Intel Xeon).", "sketches of the reaction's routes from a model of springs: 3 s on 2 vCPUs (Intel Xeon).", "searches for saddles and their ends with a learned potential, and not DFT (253 atoms): 50 s on one shared H100.", "r²SCAN single point in our DFT code, 4 runs (253 atoms): 76 to 95 s each on 16 vCPUs (AMD EPYC 9755).", "r²SCAN relaxation of a reaction's end in our DFT code, 6 runs (253 atoms): 76 to 237 s each on 16 vCPUs (AMD EPYC, AMD EPYC 9755, Intel Xeon).", "r²SCAN elastic band in our DFT code, 2 runs (253 atoms): 1,272 to 1,381 s each on 16 vCPUs (AMD EPYC 9755, Intel Xeon).", "HSE06 single point with a search for lower states in our DFT code, 3 runs (253 atoms): 31 to 43 s each on one H100.", "HSE06 single point with a search for lower states in our DFT code (253 atoms): 26 s on one H200.", "HISS single point with a search for lower states in our DFT code, 3 runs (253 atoms): 45 to 81 s each on one H100.", "HISS single point with a search for lower states in our DFT code (253 atoms): 42 s on one H200.", "r²SCAN displacements of hydrogen in our DFT code, 3 runs (253 atoms): 110 to 289 s each on 16 vCPUs (AMD EPYC, AMD EPYC 9755, Intel Xeon 6975P-C)."]}